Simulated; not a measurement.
{"formula": "CoSn(BO3)2", "space_group": "R-3", "property": "band gap and magnetic moments under pressure", "method": {"name": "r²SCAN+U (U = 2.3 eV on Co), from cells of slightly less and more volume with the shape and atoms relaxed, at 0 K", "program": "dft", "known_error": "In our tests of r²SCAN on nine mostly stiff crystals without moments, the gap's dE/d ln V was on average 1.0 eV from the measured one and its dE/dP 7 meV per GPa, though a soft crystal's error per GPa can be many times that, and those tests say nothing of a magnet's slopes."}, "notes": ["The slopes leave out spin–orbit coupling, which can change them.", "The remaining notes are on the crystal's structure and ground state.", "In our tests on oxides, the gap in r²SCAN with a U missed measured ones by 0.5 eV on average, and was about as often too wide as too narrow.", "r²SCAN+U can choose the wrong magnetic order, or give one to a crystal that really has none."], "caution": "Some of these results are doubtful; see the notes after them.", "structure": {"cell": {"a": 4.735, "c": 14.918}, "sites": [["Co", "3a", 0, 0, 0], ["Sn", "3b", 0, 0, 0.5], ["B", "6c", 0, 0, 0.2482], ["O", "18f", 0.0053, 0.2933, 0.2483]], "relaxed_in": "r²SCAN+U (U = 2.3 eV on Co)", "starting_structure": "a calculated one, made by putting other elements into a structure from the Materials Project or the Crystallography Open Database and relaxing it with the learned potential PET-OMat"}, "values": {"gap_slope_with_pressure_meV_per_GPa": 21.6, "gap_slope_with_log_volume_eV": -3.5, "least_direct_gap_slope_with_log_volume_eV": 0.03, "log_moment_slope_with_log_volume": -0.01, "hydrostatic_bulk_modulus_GPa": 162}, "ground_state": {"method": "r²SCAN+U", "program": "dft", "energy_above_hull_meV_per_atom": 0, "band_gap_eV": 3.62, "band_gap_with_spin_orbit_eV": 3.62, "magnetic_order": "ferromagnetic", "kind_of_order_is_decided_in_this_method": false}, "notes_on_the_results": {"notes": ["With 2% less and more volume (steps of 0.02 in ln V), and the shape and atoms relaxed, in the same magnetic order, the pressure changes by +3.39 and −3.08 GPa, which is a bulk modulus of 162 GPa. Each 1% of volume changes a by 0.22% and c by 0.57%.", "The r²SCAN+U gap changes by +71 meV when squeezed and by −69 meV when stretched, so dE/d ln V is −3.50 eV and dE/dP is 21.6 meV per GPa.", "The least direct gap changes by −3 meV when squeezed and by −2 meV when stretched, so its dE/d ln V is 0.03 eV and its dE/dP is −0.2 meV per GPa. The two sides differ, so that slope is rough.", "The integral of the spin density's size, which is 0.30 μB per atom, changes by +0.03% when squeezed and by −0.03% when stretched, so d ln m/d ln V is −0.01. The net moment doesn't change.", "A slope of under 1 eV in the volume is within the method's error, so even its sign is unsure.", "The remaining notes are on the crystal's structure and ground state.", "The magnetic order is undecided, since the lowest states are too close to rank with confidence."]}, "run_times": {"this_property": ["r²SCAN+U relaxation in a fixed cell, 5 runs (10 atoms, 432 k-points, spin-polarised): from 12 s (2 steps) to 20 s (4 steps) on 16 vCPUs (AMD EPYC), summing to 78 s.", "r²SCAN+U single point with band energies, 3 runs (10 atoms, 432 k-points, bands at 36 k-points, spin-polarised): 8 to 11 s each on 16 vCPUs (AMD EPYC), summing to 28 s.", "Together these used 28 vCPU-minutes."]}}